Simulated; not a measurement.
{"formula": "BaAg2NpBr8", "space_group": "P-1", "property": "relaxed structure and formation energy", "method": {"name": "r²SCAN+rVV10", "program": "dft", "known_error": "On compounds of Pa to Cm in our tests, with or without rVV10, it missed over 50 measured formation enthalpies by 0.07 to 0.08 eV per atom and 147 volumes by 2.2% on average."}, "notes": ["A learned potential took the relaxation's first steps, and DFT finished it. No distortion of lower symmetry was looked for, except any that an order of spins or orbitals brings, so the crystal may be unstable against one.", "The values with spin–orbit coupling rest on a further run, with no atom moved and the spins started along c. All the others leave it out. With Pa to Cm we haven't tested the coupling's effect on the formation energy against measurement, and it can differ much between functionals and between programs.", "The hull is built from a list of measured and predicted phases of these elements, in the same method. Most of those were relaxed by a learned potential and then loosely by DFT, which in a few left the potential's cell as it was.", "In our tests the cohesive energies of 22 transition metals missed by 0.4 eV per atom on average, and a compound carries its elements' errors in proportion.", "In our tests the cohesive energies of Th to Cm missed by up to 1 eV per atom.", "A label such as Br1 counts that element's sites, in the structure's order.", "Our list of phases has no other structure of this formula, so none was compared.", "A partly filled 5f shell has several states in r²SCAN, and a calculation can end in one that is up to 0.1 eV per atom above the lowest, with another gap and another ranking of the magnetic orders.", "The moments on neptunium are the spins alone, without the orbital moment, which opposes the spin and is usually as large or larger. The real moments on neptunium, and their order, may be quite different, or they may vanish.", "Neptunium has no stable isotope, so this crystal is radioactive.", "r²SCAN+rVV10 can choose the wrong magnetic order, or give one to a crystal that really has none."], "caution": "Some of these results are doubtful; see the notes after them.", "values": {"formation_energy_eV_per_atom": -1.41, "energy_above_hull_meV_per_atom": 53, "cohesive_energy_eV_per_atom": 3.52, "band_gap_eV": 0.94, "gap_is_direct": true, "least_direct_gap_eV": 0.94, "density_g_per_cm3": 5.24, "volume_Å3_per_atom": 32.45, "magnetic_order": "ferromagnetic", "kind_of_order_is_decided_in_this_method": false, "net_moment_μB_per_formula_unit": 3.0, "formation_energy_with_spin_orbit_eV_per_atom": -1.405, "band_gap_with_spin_orbit_eV": 0.99, "dimensions_of_bonding": 3, "is_polar": false, "nearest_neighbours_Å": {"Ag–Br": 2.6, "Np–Br": 2.74, "Ba–Br": 3.18}, "neighbours": {"Ag": "4 Br at 2.60 to 2.96 Å [AgBr₄, with angles of 92 to 164°]", "Ba": "6 Br (2 at 3.18, 2 at 3.24 and 2 at 3.34 Å) [BaBr₆ octahedron, angles 72 to 108°]", "Np": "6 Br (2 at 2.74, 2 at 2.75 and 2 at 2.82 Å) [NpBr₆ octahedron, angles 86 to 94°]", "Br1": "1 Np at 2.82 Å, 1 Ag at 2.96 Å and 1 Ba at 3.34 Å", "Br2": "1 Np at 2.75 Å and 1 Ba at 3.24 Å", "Br3": "1 Ag at 2.61 Å and 1 Np at 2.74 Å", "Br4": "2 Ag at 2.60 and 2.84 Å (88° apart) and 1 Ba at 3.18 Å"}, "shortest_distances_of_other_pairs_Å": {"Ag–Ag": 3.79, "Ag–Np": 3.9}, "lowest_mixture_of_other_formulas": [{"formula": "Ag2NpBr6", "space_group": "R-3", "share_of_atoms": 0.75, "formation_energy_eV_per_atom": -1.099, "structure_is_from": "Alexandria"}, {"formula": "BaBr2", "space_group": "Pnma", "share_of_atoms": 0.25, "formation_energy_eV_per_atom": -2.556, "structure_is_from": "the Materials Project"}], "energy_above_that_mixture_meV_per_atom": 53}, "structure": {"cell": {"a": 6.627, "b": 6.93, "c": 9.303, "alpha": 68.51, "beta": 90.63, "gamma": 79.51}, "sites": [["Ag", "2i", 0.5245, 0.28, 0.1977], ["Ba", "1a", 0, 0, 0], ["Np", "1b", 0, 0, 0.5], ["Br", "2i", 0.0765, 0.2868, 0.2093], ["Br", "2i", 0.1359, 0.2288, 0.6553], ["Br", "2i", 0.3825, 0.7576, 0.5189], ["Br", "2i", 0.4577, 0.729, 0.0793]], "relaxed_in": "r²SCAN+rVV10", "before_relaxation": {"source": "a calculated one from the Alexandria database", "space_group": "P-1", "cell": {"a": 6.981, "b": 7.515, "c": 9.388, "alpha": 71.09, "beta": 89.83, "gamma": 79.65}, "sites": [["Ag", "2i", 0.4931, 0.3358, 0.1882], ["Ba", "1a", 0, 0, 0], ["Np", "1b", 0, 0, 0.5], ["Br", "2i", 0.1036, 0.2446, 0.2221], ["Br", "2i", 0.1298, 0.2117, 0.6597], ["Br", "2i", 0.362, 0.7655, 0.5317], ["Br", "2i", 0.4286, 0.7341, 0.0686]]}}, "notes_on_the_results": {"notes": ["The lowest orders that were compared lie within 1 meV per magnetic atom of each other, so in this method the crystal would order only below about 10 K, if at all, unless other pairs of spins couple more strongly.", "Through its 4 Br, Ag shares an edge with 1 Ag, and corners with 3 Ba and 2 Np. Through its 6 Br, Ba shares edges with 2 Np, and corners with 6 Ag. Through its 6 Br, Np shares edges with 2 Ba, and corners with 4 Ag.", "The formation energy is relative to fcc Ag, bcc Ba, α-Np and solid Br₂.", "The magnetic order is undecided, since the lowest states are too close to rank with confidence.", "The band gap is direct, at the zone-boundary point k = (0, 0, 0.5). Both edges of the gap belong to the majority spin. The valence bands are as high at the zone-boundary point k = (0.5, 0, −0.5), to within 0.01 eV. r²SCAN puts the filled 5f levels of neptunium too high and the empty ones too low, so the real gap may be much wider than r²SCAN's, as it was by 1.5 to 2 eV in our tests of three dioxides. Here k is in the reciprocal axes of the conventional cell."]}, "run_times": {"relaxation_and_ground_state": ["The learned potential PET-OMat, first guess at the structure, which DFT may not use (12 atoms): 9 s on 4 vCPUs (Intel Xeon).", "r²SCAN+rVV10 single point, 22 runs (spin-polarised): from 31 s (12 atoms, 48 k-points, light settings) to 6.0 min (24 atoms, 60 k-points) on 16 vCPUs, summing to 44 min.", "r²SCAN+rVV10 single point (12 atoms, 40 k-points, light settings): 3.1 min on 4 vCPUs (Intel Xeon).", "r²SCAN+rVV10 relaxation, 2 runs (12 atoms, spin-polarised): 3.5 min (60 k-points, 2 steps) and 8.2 min (24 k-points, 14 steps) on 16 vCPUs (Intel Xeon).", "r²SCAN+rVV10 single point with band energies, 3 runs (12 atoms, spin-polarised): from 89 s (40 k-points, bands at 16 k-points) to 3.2 min (120 k-points, bands at 194 k-points) on 16 vCPUs (Intel Xeon), summing to 7.5 min.", "r²SCAN+rVV10+SOC single point with band energies (12 atoms, 40 k-points, bands at 16 k-points): 3.2 min on 16 vCPUs (AMD EPYC).", "Together these used 18 vCPU-hours."]}}